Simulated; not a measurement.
{"series": "Al(CH3)2(Cp)* → Al(CH3)(Cp)* + CH3* (Cp is cyclopentadienyl, C5H5), on the clean faces of conductors", "what_changes": "the face", "about": "These values are gathered from the members' own records, and the series may have further members that aren't given here. A pair of members is compared in the methods that have both. The methods disagree on it if two put it in opposite orders, each by more than any stated margin, and it's otherwise too close to tell if one is within that margin. Signs are counted likewise. A percentage is null where the mean size is within the margin. Agreement between methods doesn't show that they're right.", "quantities": [{"quantity": "the reaction's energy, in eV", "methods_and_checks": ["Plane-wave PAW DFT. rev-vdW-DF2 made the structures and vibrations, from starts that learned potentials proposed, and r²SCAN+rVV10, optB88-vdW and RPBE are single points on those structures. optB88-vdW is close kin to rev-vdW-DF2, so their agreement shows little, and RPBE has no dispersion, so it binds large fragments too weakly. A star marks what is adsorbed. Each fragment is alone in its cell on a clean face, where a film that grows is crowded and rough. Energies are electronic, with no zero-point energy unless they say so. Against 9 binding energies of H, O and small molecules on Ru, Rh and Ir, derived from measurements, the mean absolute error was 0.33 eV (29% of the mean size) in rev-vdW-DF2, 0.49 (43%) in r²SCAN+rVV10, 0.33 (29%) in optB88-vdW and 0.29 (25%) in RPBE. In rev-vdW-DF2, all of them were too strong. RPBE's error is mostly that of NH₃ and two alkanes, which it binds too weakly or not at all. In rev-vdW-DF2, 7 differences between them of over 0.2 eV (0.61 on average) were 25% off, and 100% had the right sign. So rev-vdW-DF2 missed our pass mark (0.2 eV and 25%, with differences under 50% off and 85% right in sign). Trends between faces are barely tested. No measured case had a halogen, a precursor or a large ligand, or was on Mo or a compound. In all 26 whole reactions that were checked against tabulated enthalpies (of metal halides, carbonyls and RuO₄), all four methods put the way from the gaseous precursor to the film too far uphill, by a mean 1.6 to 1.9 eV a molecule (47% to 57% of the mean size). Their spread doesn't show this error, and how it's shared among the steps is unknown."], "members": [{"member": "Al₃Sc(111)", "rev-vdW-DF2": -0.05, "r²SCAN+rVV10": -0.09, "optB88-vdW": -0.02, "RPBE": -0.07}, {"member": "Al₃Ta(110)", "rev-vdW-DF2": 0.24, "r²SCAN+rVV10": 0.36, "optB88-vdW": 0.22, "RPBE": 0.04}, {"member": "CoAl(110)", "note": "Al(CH3)2(Cp)* has a ring that lies on the slab, and holds its Al by only one carbon, so it's well on the way to splitting. Al(CH3)(Cp)* has a ring that lies on the slab, and holds its Al by only one carbon, so it's well on the way to splitting.", "rev-vdW-DF2": -1.4, "r²SCAN+rVV10": -1.51, "optB88-vdW": -1.39, "RPBE": -1.49}, {"member": "D0₂₃-ZrAl₃(110)", "rev-vdW-DF2": -0.05, "r²SCAN+rVV10": 0.04, "optB88-vdW": -0.08, "RPBE": -0.28}, {"member": "IrAl(110)", "note": "Al(CH3)2(Cp)* has a ring that lies on the slab, and holds its Al by only one carbon, so it's well on the way to splitting. Al(CH3)(Cp)* has a ring that lies on the slab, and holds its Al by only one carbon, so it's well on the way to splitting.", "rev-vdW-DF2": -0.27, "r²SCAN+rVV10": -0.24, "optB88-vdW": -0.27, "RPBE": -0.41}, {"member": "NiAl(100)", "note": "Al(CH3)2(Cp)* has a ring that lies on the slab, and holds its Al by only one carbon, so it's well on the way to splitting. Al(CH3)(Cp)* has a ring that lies on the slab, and holds its Al by only one carbon, so it's well on the way to splitting.", "rev-vdW-DF2": -0.29, "r²SCAN+rVV10": -0.21, "optB88-vdW": -0.32, "RPBE": -0.46}, {"member": "NiAl(110)", "note": "Al(CH3)2(Cp)* has a ring that lies on the slab, and holds its Al by only one carbon, so it's well on the way to splitting.", "rev-vdW-DF2": 0.23, "r²SCAN+rVV10": 0.3, "optB88-vdW": 0.16, "RPBE": -0.08}, {"member": "Ni₂Al₃(10-11)", "note": "Al(CH3)2(Cp)* has a ring that lies on the slab, and holds its Al by only one carbon, so it's well on the way to splitting.", "rev-vdW-DF2": -0.13, "r²SCAN+rVV10": -0.22, "optB88-vdW": -0.11, "RPBE": -0.32}, {"member": "RhAl(110)", "note": "Al(CH3)2(Cp)* has a ring that lies on the slab, and holds its Al by only one carbon, so it's well on the way to splitting. Al(CH3)(Cp)* has a ring that lies on the slab, and holds its Al by only one carbon, so it's well on the way to splitting.", "rev-vdW-DF2": -0.19, "r²SCAN+rVV10": -0.25, "optB88-vdW": -0.14, "RPBE": -0.23}, {"member": "RuAl(100)", "note": "Al(CH3)2(Cp)* has a ring that lies on the slab, and holds its Al by only one carbon, so it's well on the way to splitting.", "rev-vdW-DF2": 0.14, "r²SCAN+rVV10": 0.2, "optB88-vdW": 0.14, "RPBE": 0.0}, {"member": "RuAl(110)", "note": "Al(CH3)2(Cp)* has a ring that lies on the slab, and holds its Al by only one carbon, so it's well on the way to splitting. Al(CH3)(Cp)* has a ring that lies on the slab, and holds its Al by only one carbon, so it's well on the way to splitting.", "rev-vdW-DF2": -0.07, "r²SCAN+rVV10": -0.02, "optB88-vdW": 0.01, "RPBE": -0.14}, {"member": "γ-TiAl(110)", "rev-vdW-DF2": -0.07, "r²SCAN+rVV10": -0.01, "optB88-vdW": -0.08, "RPBE": -0.25}, {"member": "η₂-CuAl(001)", "rev-vdW-DF2": -0.09, "r²SCAN+rVV10": 0.17, "optB88-vdW": -0.18, "RPBE": -0.05}, {"member": "θ-CuAl₂(001)", "note": "Al(CH3)2(Cp)* has a ring that lies on the slab, and holds its Al by only one carbon, so it's well on the way to splitting. ", "rev-vdW-DF2": -0.23, "r²SCAN+rVV10": -0.04, "optB88-vdW": -0.36, "RPBE": -0.6}, {"member": "θ-CuAl₂(101)", "rev-vdW-DF2": -0.08, "r²SCAN+rVV10": -0.24, "optB88-vdW": -0.01, "RPBE": -0.09}], "agreement": {"margin": 0.05, "all methods but RPBE": {"on_each_member's_sign": {"agree": 8, "disagree": 1, "too_close_to_tell": 6}, "on_each_pair's_order": {"agree": 65, "disagree": 15, "too_close_to_tell": 25}}, "all methods": {"on_each_member's_sign": {"agree": 5, "disagree": 2, "too_close_to_tell": 8}, "on_each_pair's_order": {"agree": 59, "disagree": 19, "too_close_to_tell": 27}}, "r²SCAN+rVV10 against rev-vdW-DF2": {"on_each_member's_sign": {"agree": 9, "disagree": 1, "too_close_to_tell": 5}, "on_each_pair's_order": {"agree": 70, "disagree": 2, "too_close_to_tell": 33}, "mean_difference": 0.0367, "mean_absolute_difference_as_percent_of_the_mean_size": 41.6, "mean_absolute_difference_in_changes_between_members_as_percent_of_their_mean_size": 38.1}, "optB88-vdW against rev-vdW-DF2": {"on_each_member's_sign": {"agree": 11, "disagree": 0, "too_close_to_tell": 4}, "on_each_pair's_order": {"agree": 78, "disagree": 0, "too_close_to_tell": 27}, "mean_difference": -0.008, "mean_absolute_difference_as_percent_of_the_mean_size": 18.1, "mean_absolute_difference_in_changes_between_members_as_percent_of_their_mean_size": 19.5}, "RPBE against rev-vdW-DF2": {"on_each_member's_sign": {"agree": 9, "disagree": 1, "too_close_to_tell": 5}, "on_each_pair's_order": {"agree": 73, "disagree": 3, "too_close_to_tell": 29}, "mean_difference": -0.141, "mean_absolute_difference_as_percent_of_the_mean_size": 62.3, "mean_absolute_difference_in_changes_between_members_as_percent_of_their_mean_size": 38.7}}}, {"quantity": "the barrier, as the rise from the reactants to the highest of them, the top and the products, in eV", "methods_and_checks": ["Plane-wave PAW DFT. rev-vdW-DF2 made the structures and vibrations, from starts that learned potentials proposed, and r²SCAN+rVV10, optB88-vdW and RPBE are single points on those structures. optB88-vdW is close kin to rev-vdW-DF2, so their agreement shows little, and RPBE has no dispersion, so it binds large fragments too weakly. A star marks what is adsorbed. Each fragment is alone in its cell on a clean face, where a film that grows is crowded and rough. Energies are electronic, with no zero-point energy unless they say so. Against 15 barriers of small molecules on Ru, Rh, Ir and NiAl, derived from measurements (three are those of functionals that match molecular beams, one of them RPBE), the mean absolute error was 0.41 eV (46% of the mean size) in rev-vdW-DF2, 0.50 (55%) in r²SCAN+rVV10, 0.35 (39%) in optB88-vdW and 0.16 (18%) in RPBE. On average rev-vdW-DF2 put the 7 from the gas 0.56 eV (77%) too low, the 5 splittings on the surface 0.29 eV (31%) too low and the 3 recombinations 0.28 eV (22%) too high. In rev-vdW-DF2, 29 differences between them of over 0.2 eV (0.87 on average) were 58% off, and 86% had the right sign. So rev-vdW-DF2 missed our pass mark (0.2 eV and 25%, with differences under 50% off and 85% right in sign). RPBE met it. Trends between faces are barely tested. No measured case had a halogen, a precursor or a large ligand, or was on Mo or a silicide. In all 26 whole reactions that were checked against tabulated enthalpies (of metal halides, carbonyls and RuO₄), all four methods put the way from the gaseous precursor to the film too far uphill, by a mean 1.6 to 1.9 eV a molecule (47% to 57% of the mean size). Their spread doesn't show this error, and how it's shared among the steps is unknown."], "members": [{"member": "Al₃Sc(111)", "rev-vdW-DF2": 0.45, "r²SCAN+rVV10": 0.43, "optB88-vdW": 0.46, "RPBE": 0.49}, {"member": "Al₃Ta(110)", "note": "On the lowest proposed path DFT couldn't converge this step's saddle, so the barrier is only an estimate, which may be too high or too low.", "r²SCAN+rVV10": 0.61, "optB88-vdW": 0.69, "RPBE": 0.65}, {"member": "CoAl(110)", "note": "On the lowest proposed path DFT found no saddle, and its start relaxed straight to the products. Al(CH3)2(Cp)* has a ring that lies on the slab, and holds its Al by only one carbon, so it's well on the way to splitting. Al(CH3)(Cp)* has a ring that lies on the slab, and holds its Al by only one carbon, so it's well on the way to splitting.", "rev-vdW-DF2": 0.0, "r²SCAN+rVV10": 0.07, "optB88-vdW": 0.0, "RPBE": 0.0}, {"member": "D0₂₃-ZrAl₃(110)", "note": "On a rigid slab the saddle has no imaginary mode, so its lowest one is left out of the rates.", "rev-vdW-DF2": 0.0, "r²SCAN+rVV10": 0.04, "optB88-vdW": 0.0, "RPBE": 0.0}, {"member": "IrAl(110)", "note": "Al(CH3)2(Cp)* has a ring that lies on the slab, and holds its Al by only one carbon, so it's well on the way to splitting. Al(CH3)(Cp)* has a ring that lies on the slab, and holds its Al by only one carbon, so it's well on the way to splitting. ", "rev-vdW-DF2": 0.32, "r²SCAN+rVV10": 0.25, "optB88-vdW": 0.38, "RPBE": 0.38}, {"member": "NiAl(100)", "note": "Al(CH3)2(Cp)* has a ring that lies on the slab, and holds its Al by only one carbon, so it's well on the way to splitting. Al(CH3)(Cp)* has a ring that lies on the slab, and holds its Al by only one carbon, so it's well on the way to splitting.", "rev-vdW-DF2": 0.49, "r²SCAN+rVV10": 0.51, "optB88-vdW": 0.49, "RPBE": 0.5}, {"member": "NiAl(110)", "note": "Al(CH3)2(Cp)* has a ring that lies on the slab, and holds its Al by only one carbon, so it's well on the way to splitting.", "rev-vdW-DF2": 0.38, "r²SCAN+rVV10": 0.63, "optB88-vdW": 0.16, "RPBE": 0.04}, {"member": "Ni₂Al₃(10-11)", "note": "Al(CH3)2(Cp)* has a ring that lies on the slab, and holds its Al by only one carbon, so it's well on the way to splitting.", "r²SCAN+rVV10": 0.48, "optB88-vdW": 0.51, "RPBE": 0.19}, {"member": "RhAl(110)", "note": "Al(CH3)2(Cp)* has a ring that lies on the slab, and holds its Al by only one carbon, so it's well on the way to splitting. Al(CH3)(Cp)* has a ring that lies on the slab, and holds its Al by only one carbon, so it's well on the way to splitting.", "rev-vdW-DF2": 0.15, "r²SCAN+rVV10": 0.13, "optB88-vdW": 0.19, "RPBE": 0.18}, {"member": "RuAl(100)", "note": "Al(CH3)2(Cp)* has a ring that lies on the slab, and holds its Al by only one carbon, so it's well on the way to splitting.", "rev-vdW-DF2": 0.76, "r²SCAN+rVV10": 0.79, "optB88-vdW": 0.78, "RPBE": 0.77}, {"member": "RuAl(110)", "note": "In DFT a rough band between a minimum of the reactants and one of the products showed no saddle above both, so the top is the highest minimum on it. Al(CH3)2(Cp)* has a ring that lies on the slab, and holds its Al by only one carbon, so it's well on the way to splitting. Al(CH3)(Cp)* has a ring that lies on the slab, and holds its Al by only one carbon, so it's well on the way to splitting.", "rev-vdW-DF2": 0.01, "r²SCAN+rVV10": 0.08, "optB88-vdW": 0.01, "RPBE": 0.0}, {"member": "γ-TiAl(110)", "note": "On a rigid slab the saddle has no imaginary mode, so its lowest one is left out of the rates.", "rev-vdW-DF2": 0.0, "r²SCAN+rVV10": 0.02, "optB88-vdW": 0.0, "RPBE": 0.0}, {"member": "η₂-CuAl(001)", "rev-vdW-DF2": 0.08, "r²SCAN+rVV10": 0.17, "optB88-vdW": 0.08, "RPBE": 0.01}, {"member": "θ-CuAl₂(001)", "note": "Al(CH3)2(Cp)* has a ring that lies on the slab, and holds its Al by only one carbon, so it's well on the way to splitting. ", "rev-vdW-DF2": 0.16, "r²SCAN+rVV10": 0.21, "optB88-vdW": 0.07, "RPBE": 0.0}, {"member": "θ-CuAl₂(101)", "rev-vdW-DF2": 0.19, "r²SCAN+rVV10": 0.13, "optB88-vdW": 0.25, "RPBE": 0.29}]}]}